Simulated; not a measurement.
{"formula": "LiGe3SbTe5", "space_group": "R3m", "property": "band gap", "method": {"name": "HSE06, without phonons or spin–orbit coupling, but for the values that name the coupling", "program": "dft", "known_error": "In our tests on 150 semiconductors to which it gave 1 to 4 eV, HSE06 missed the measured gap by 0.3 eV on average, and was up to about 1 eV too narrow in ionic ones."}, "notes": ["HSE06's band edges were sought on its k-mesh, at points where the ground state's bands lie at or near their edges, and where its own levels pointed to a narrower gap. So a place that symmetry doesn't fix is usually taken from those bands, and is only rough.", "The change that spin–orbit coupling makes to the gap is from HSE06 made self-consistent with it.", "In our tests on 16 gaps under 4 eV, HSE06 with the coupling was 0.2 eV narrower than measured on average, and it can be 1 eV narrower in an ionic crystal.", "Coordinates of k are in the reciprocal axes of the conventional cell."], "values": {"band_gap_eV": 1.02, "gap_type": "indirect", "valence_top_at": "near k = (0.07, 0, 1.21)", "conduction_bottom_at": "zone-boundary point k = (0, 0.5, 1)", "least_direct_gap_eV": 1.07, "least_direct_gap_at": "near k = (0.05, 0, 1.11)", "band_gap_with_spin_orbit_eV": 0.66, "least_direct_gap_with_spin_orbit_eV": 0.75}, "structure": {"cell": {"a": 4.221, "c": 53.179}, "sites": [["Li", "3a", 0, 0, 0], ["Ge", "3a", 0, 0, 0.1959], ["Ge", "3a", 0, 0, 0.397], ["Ge", "3a", 0, 0, 0.7962], ["Sb", "3a", 0, 0, 0.6009], ["Te", "3a", 0, 0, 0.1018], ["Te", "3a", 0, 0, 0.3032], ["Te", "3a", 0, 0, 0.5013], ["Te", "3a", 0, 0, 0.7025], ["Te", "3a", 0, 0, 0.9003]], "relaxed_in": "r²SCAN+rVV10", "starting_structure": "a calculated one from the Materials Project"}, "ground_state": {"method": "r²SCAN+rVV10", "program": "dft", "energy_above_hull_meV_per_atom": 33, "band_gap_eV": 0.81, "band_gap_with_spin_orbit_eV": 0.5, "magnetic_order": "none"}, "run_times": {"this_property": ["HSE06 single point with band energies, 2 runs (10 atoms): 59 s (16 k-points, bands at 4 k-points) and 1.8 min (64 k-points, bands at 6 k-points) on 16 vCPUs.", "HSE06+SOC single point with band energies (10 atoms, 16 k-points, bands at 4 k-points): 4.2 min on 16 vCPUs (Intel Xeon).", "Together these used 1.9 vCPU-hours."]}}